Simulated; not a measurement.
{"formula": "TiS2", "space_group": "P-3m1", "property": "relaxed structure and ground state", "method": {"name": "RPBE", "program": "dft", "in_general": "The crystal is relaxed with density functional theory in a plane-wave PAW code, using RPBE, a GGA functional, with spin. DFT starts from a learned potential's guess (PET-MAD or PET-OMat) where that lies near the starting structure, and from the starting structure too where the guess goes far. A few collinear magnetic orders are tried wherever a moment survives, and the relaxation keeps the starting symmetry unless such an order lowers it. All this is at 0 K, for perfectly ordered crystals, without zero-point energy, spin–orbit coupling, a Hubbard U or long-range dispersion forces."}, "caution": "Some of these results are doubtful; see the notes after them.", "structure": {"cell": {"a": 3.458, "c": 7.702}, "sites": [["Ti", "1a", 0, 0, 0], ["S", "2d", "1/3", "2/3", 0.184]], "relaxed_in": "RPBE", "starting_structure": "a measured one from the Crystallography Open Database", "before_relaxation": {"space_group": "P-3m1", "cell": {"a": 3.412, "c": 5.695}, "sites": [["Ti", "1a", 0, 0, 0], ["S", "2d", "1/3", "2/3", 0.25]]}}, "values": {"volume_Å3_per_atom": 26.59, "density_g_per_cm3": 2.33, "formation_energy_eV_per_atom": -1.248, "band_gap_eV": 0.18, "least_direct_gap_eV": 0.49, "magnetic_order": "none"}, "measured": ["Measured at an unlisted temperature: a = 3.412 Å and c = 5.695 Å (Ehrlich, Zeitschrift für anorganische und allgemeine Chemie 260, 1, 1949; COD 1537865). The relaxed volume is 38.9% larger. In the measured cell, the relaxed fractional coordinates put the farthest atom 0.38 Å from its measured place."], "notes_on_the_results": {"notes": ["Relaxed TiS₂: space group P-3m1, 3 atoms in the primitive cell, 26.59 Å³ per atom, 2.33 g/cm³", "Neighbours: Ti has 6 S at 2.45 Å [TiS₆ octahedron]. S has 3 Ti at 2.45 Å. The shortest Ti–Ti distance is 3.46 Å.", "The strongest bonds, judged by their lengths, form layers, and the shortest contact between those is S–S at 5.26 Å.", "DFT ends in this structure from a learned potential's guess, which lay near the starting structure.", "Formation energy: −1.248 eV per atom, from hcp Ti (space group P6_3/mmc) and orthorhombic S₈ (space group Fddd).", "Magnetism: no moments. No lower state came from starting with parallel or opposed spins.", "Band gap (RPBE): 0.18 eV, indirect, from Γ to L. The least direct gap is 0.49 eV, at Γ."], "on_the_method": {"caveats": ["Its layers, chains or molecules are all but unbound in this functional, so its volume probably depends on where the relaxation stopped."]}}, "run_times": {"this_calculation": ["RPBE single point, 6 runs: from 3 s (3 atoms, 196 k-points, spin-polarised) to 5 s (6 atoms, 128 k-points, spin-polarised, light settings) on 4 vCPUs (AMD EPYC), summing to 21 s.", "RPBE relaxation, 3 runs (3 atoms): from 4 s (243 k-points, 5 steps) to 9 s (726 k-points, 11 steps) on 4 vCPUs (AMD EPYC), summing to 19 s.", "RPBE single point with band energies, 2 runs (3 atoms, 324 k-points): 4 s (bands at 21 k-points) and 6 s (bands at 193 k-points) on 4 vCPUs (AMD EPYC).", "Together these used 3.3 vCPU-minutes."]}}